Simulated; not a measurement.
{"material": "amorphous Si₄₅Al₄₂Hf₁₃ oxide", "nominal_atomic_percent": {"Al": 15.05, "Hf": 4.66, "O": 64.16, "Si": 16.13}, "how_its_cells_were_made": "The learned potential PET-MAD-S 1.6 cooled 6 melts of about 100 atoms (starting temperature 3500 to 4200 K) at 77 to 93 K/ps, with its pressure corrected to DFT's, to 45% of their starting temperature, and then to 300 K in a few ps. VASP, in r²SCAN+rVV10 without spin, then relaxed each glass's atoms and volume at 0 K. Springs kept the hot anions from pairing. So fast a quench leaves more disorder than a real glass has, and the composition may really crystallise or unmix.", "cell": "Number 4 of 6. One cell's values scatter about the glass's.", "atoms_in_the_cell": {"Al": 16, "Hf": 4, "O": 64, "Si": 16}, "structure": {"method": "A learned potential's quench, last relaxed in r²SCAN+rVV10 by our DFT code.", "cubic_cell_side_angstrom": 11.102, "positions_angstrom": {"Al": [[8.46, 6.13, 8.98], [7.46, 9.02, 10.83], [2.69, 5.47, 9.16], [1.84, 0.72, 0.72], [5.57, 6.76, 4.2], [6.36, 4.58, 2.65], [9.0, 1.26, 6.95], [0.07, 5.17, 7.55], [1.22, 3.06, 1.56], [3.94, 3.63, 7.64], [7.71, 7.23, 1.88], [5.77, 6.24, 10.87], [1.57, 7.61, 6.76], [1.54, 0.79, 3.76], [9.46, 4.5, 1.21], [1.47, 2.57, 9.35]], "Hf": [[3.87, 1.45, 5.47], [6.95, 3.56, 10.98], [7.02, 1.34, 4.03], [0.99, 10.88, 7.1]], "O": [[7.48, 8.65, 9.16], [9.32, 2.18, 8.41], [9.33, 4.8, 8.18], [2.91, 0.29, 6.48], [1.05, 7.95, 5.08], [1.49, 9.18, 2.69], [3.32, 7.43, 6.48], [1.15, 10.31, 0.32], [8.61, 5.18, 5.4], [10.45, 6.58, 6.68], [8.59, 2.27, 5.36], [5.44, 7.49, 8.11], [5.09, 2.06, 3.4], [4.07, 6.35, 10.44], [7.28, 1.02, 7.24], [0.26, 7.77, 0.83], [2.84, 3.63, 8.99], [1.03, 1.35, 2.21], [1.27, 1.11, 8.52], [7.01, 3.66, 6.83], [0.56, 4.07, 6.26], [10.19, 0.11, 6.65], [7.88, 4.0, 1.75], [7.96, 6.96, 7.39], [9.83, 6.72, 9.86], [7.74, 10.29, 4.61], [5.58, 8.54, 4.37], [6.46, 2.83, 9.21], [1.01, 10.62, 4.81], [4.69, 5.21, 3.44], [2.13, 4.93, 4.23], [3.22, 3.47, 6.07], [6.64, 9.3, 6.69], [2.79, 3.61, 2.12], [2.71, 8.23, 0.47], [7.06, 5.55, 9.87], [5.58, 0.16, 5.16], [1.53, 6.11, 7.93], [9.17, 6.31, 1.24], [8.62, 7.82, 5.08], [5.68, 11.02, 2.35], [9.09, 3.72, 10.62], [6.87, 6.25, 3.08], [3.28, 0.39, 3.68], [1.43, 2.26, 11.06], [5.59, 6.2, 5.83], [7.95, 0.97, 2.38], [6.91, 3.55, 4.13], [1.75, 2.24, 4.7], [7.07, 10.62, 0.1], [3.54, 0.84, 1.13], [1.17, 9.06, 7.64], [6.26, 1.93, 0.7], [10.96, 4.04, 1.78], [4.17, 5.34, 7.93], [1.77, 5.73, 10.65], [5.7, 4.82, 0.9], [9.03, 8.7, 0.32], [10.24, 9.36, 3.73], [6.57, 7.62, 0.53], [0.23, 3.81, 9.02], [2.91, 6.22, 1.96], [7.95, 8.69, 2.68], [4.94, 2.22, 7.24]], "Si": [[4.33, 0.85, 2.51], [4.58, 6.64, 7.0], [2.79, 6.62, 0.4], [6.83, 8.2, 7.81], [6.81, 0.53, 1.27], [6.24, 9.75, 5.19], [8.99, 6.62, 6.07], [9.73, 3.51, 9.11], [0.7, 9.15, 4.13], [3.13, 4.94, 2.93], [8.71, 9.05, 4.0], [9.95, 7.42, 0.19], [7.85, 3.76, 5.46], [1.37, 8.93, 1.08], [6.52, 2.34, 7.7], [1.78, 3.76, 5.3]]}}, "density": {"method": "The volume that VASP's r²SCAN+rVV10 gave after the learned potential's quench.", "known_error": "It was 4% from the measured density (root mean square) in 45 oxide glasses and dense films.", "g_per_cm3": 3.18}, "thermal_conductivity": {"method": "Calculated by the harmonic theory of Allen and Feldman, in r²SCAN+rVV10 without spin, by our plane-wave PAW DFT code. That relaxed the cell's atoms again at its volume, to 0.003 eV/Å, and found its force constants by perturbation theory, at 500 eV and Γ. They were interpolated to 4×4×4 wavevectors, with the long-ranged forces of the Born charges. A mode's diffusivity sums its couplings to the others by the heat flux, and we gave that sum's delta function a Gaussian's standard deviation of 1.5 meV, which is four spacings of the lower half of the modes. The modes have Bose–Einstein statistics, and the structure is frozen at every temperature. Anharmonicity, the long free paths of sound waves, any electrons' heat and a film's interfaces are left out.", "known_error": "It usually reads low, and it failed its check on films. For about 55 bulk oxide glasses at room temperature, it gave a median 0.8 of the measured value, and 0.65 to 1.1 for eight in ten. About a quarter of those were measured as diffusivities, which we multiplied by our own heat capacities. For 19 oxide and nitride films the median was 0.8 too, but that range was 0.5 to 1.6, and it predicted the changes between one laboratory's films no better than assuming none. In–Zn and In–Ga–Zn oxides read 0.45 to 0.75, and no oxide of Hf or Zr could be checked. Other temperatures are nearly unchecked, and the cold values can be much lower still, as Si₃N₄'s was at 100 K.", "at_300_k_w_per_m_k": 0.785, "along_x_y_and_z_at_300_k_w_per_m_k": [0.788, 0.71, 0.856], "by_temperature_w_per_m_k": {"100 K": 0.372, "150 K": 0.528, "200 K": 0.641, "250 K": 0.723, "300 K": 0.785, "400 K": 0.867, "500 K": 0.918, "600 K": 0.95}}, "dielectric_response": {"method": "Perturbation theory in r²SCAN+rVV10 by our DFT code, on a shifted 2×2×2 mesh, with the ions' part from the harmonic modes at Γ. One soft mode can dominate that part in a cell.", "known_error": "These weren't themselves checked against measurements. In 356 oxide cells both constants were a median 2% above those of a method in VASP, whose static constant erred by about 25% against measured oxides. That one was 1.6 to 1.8 times too high for five of nine films with much La or Zr, and only 0.4 to 0.6 of the four highest measured constants, those of Nb₂O₅, SrTa₂O₆, LaLuO₃ and a bismuth borate.", "electronic_dielectric_constant": 2.5, "static_dielectric_constant": 5.92, "mean_born_charges_e": {"Al": 2.71, "Hf": 4.1, "O": -1.72, "Si": 3.16}}, "run_times": ["r²SCAN+rVV10 relaxation, perturbation theory with a field and Allen–Feldman sums in our DFT code (100 atoms): 447 s on 16 vCPUs (AMD EPYC)."]}